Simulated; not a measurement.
{"title": "Dissociative adsorption, on bare Cu₂O(111): AlMe₃ monomer dissociates at its bond to Me", "sort": "dissociative adsorption", "process": "Steps of this sort occur in chemical vapour and atomic layer deposition. These molecules and this surface are one of many combinations that were calculated for comparison, and need not be a working process.", "equation": "AlMe₃ → AlMe₂* + Me*", "notation": "A star marks what is bound to the surface. Me is methyl. AlMe₃ arrives as a monomer. Such compounds can form dimers or chains, and the energies leave out what it takes to part those.", "surface": "bare Cu₂O(111)", "molecules": ["AlMe₃, trimethylaluminium (TMA)"], "series": [{"series": "on several surfaces: AlMe₃ monomer dissociates at its bond to Me", "what_changes": "the surface", "here": "bare Cu₂O(111)"}, {"series": "on bare Cu₂O(111): MMe₃ dissociates at its bond to Me", "what_changes": "the central atom M", "here": "Al (monomer)"}], "method": {"slab": "The slab was cut from the bulk crystal, with 4 trilayers, of which the lowest 2 are held. Its back is bare and relaxed. The cell has r²SCAN+rVV10's own lattice constants. This is the stoichiometric face, whose singly bonded Cu have sunk sideways, 1.6 Å from their sites, and move easily. A face without them may be more stable, and wasn't tried. For this record DFT relaxed all but the 48 held atoms of the slab's 96 (Cu₆₄O₃₂), in a periodic cell of 11.96 by 11.96 Å at 120° (1.24 nm²) that is 25 Å high. Any DFT that went into making the slab beforehand, as for its lattice constants, was done in our DFT code, another plane-wave PAW code.", "dft": "Plane-wave PAW DFT in VASP 6.6.1, with a cutoff of 500 eV, the Γ point alone, Gaussian smearing of 0.01 eV and a dipole correction. Each gas is one molecule in a box, at the same cutoff. The PAW datasets are VASP's Al, C_GW_new, Cu_GW, H_GW and O_GW_new, whose projectors are applied in real space on slabs. Structures were converged on r²SCAN+rVV10's own forces, to 0.03 eV/Å unless a doubt says otherwise, by our optimiser, in which a learned potential only chooses the next point. Each energy is then a single point from a fresh start, with its total moment held at a whole number. Where a closed shell on a slab had orbitals that polarise easily, or a narrow gap, a start with opposed moments was tried too, and a triplet if that won, if the gap was narrow or, in r²SCAN+rVV10, if one atom had filled and empty levels close together. A molecule with a small gap was tried at other total moments. Other methods began from r²SCAN+rVV10's moments, and on a slab kept an open shell's total. The lowest state is given, and that search can miss a lower one. The values in HSE06-D3(BJ), rev-vdW-DF2 and RPBE are such single points on r²SCAN+rVV10's structures, and not those methods' own minima or saddles. RPBE has no dispersion term, so can put a state that dispersion binds, as it does a large adsorbed molecule, far too high. Short launches in RPBE start each run, seed its spins, and print the charges of r²SCAN+rVV10's orbitals, which they then hold still. Their energies and forces, of which VASP can warn, aren't used.", "search": "Paths were searched with the potential PET-MAD (PET-MAD-S 1.6, learned from r²SCAN without spin), with D3(BJ) added. From 16 choices of reacting atoms it relaxed 278 poses with the bonds half made, tried to climb from 39 of them to saddles, and drove the bonds from 20 other starts, and found 21 paths, repeats included. The choices were of these sorts: with the molecule's Al brought to an O atom bonded to three Cu, and its C to a Cu atom bonded to three Cu and one O; with the molecule's Al brought to an O atom bonded to four Cu, and its C to a Cu atom bonded to three Cu and one O. A second learned potential made 158 further searches for saddles and relaxed 200 poses of the adsorbed gas. The path that is given began as the second potential's proposal. 5 of the lowest paths were then tried in DFT. The record gives one that runs downhill from the gas if there is one, and otherwise the lowest, preferring those without side reactions. Each saddle has a negative curvature in DFT, and was followed down on both sides. A lower path, or another reaction altogether, may exist. Any barrier between the gas and the path's start wasn't searched for in DFT.", "zero_point_terms": "They are harmonic, from the vibrations of 15 atoms at and around the reacting bonds, with all the others held. Each is for r²SCAN+rVV10's own states, and needn't suit a method whose value is between others. None is given for a value whose free molecule isn't wholly among those atoms. DFT's are from central differences of 0.03 Å, which soften the turning of an X–H, so that a free H₂'s or HF's reads up to about 200i cm⁻¹. "}, "known_errors": ["This sort of step missed our check against measurements. Against 2 measured activation energies of water's and methanol's sticking on Si(001), with zero-point terms added, r²SCAN+rVV10 was off by 0.45 eV on average (123% of their mean size), and too low in each. On the same structures the error was 0.27 eV (74%) in HSE06-D3(BJ), 0.33 eV (92%) in rev-vdW-DF2, 0.15 eV (40%) in RPBE. An apparent activation energy of sticking is only a rough measure of the saddle's energy from the gas. No precursor was checked. These checks, and any counts of repeated searches, are from calculations in our DFT code, another code. On our DFT code's structures for 81 cases, VASP's barriers and energies differed from that code's by a mean 0.016 eV in r²SCAN+rVV10 (1.4% of their mean size), by 0.009 eV or less in HSE06-D3(BJ) and RPBE (under 1%), and by 0.031 eV in rev-vdW-DF2 (3%). In the 38 quickest of 64 cases that were repeated whole, r²SCAN+rVV10's values differed by a median 0.013 eV (1%). But three of those searches ended with another path or site, and had values up to fourfold, or 1.5 eV, apart.", "In 97 random steps of this kind, searched with one potential, a second search with twice the tries found a path more than 0.1 eV lower, or one with no barrier, in 16, where barriers averaged 0.9 eV. Three slower ones hadn't ended, and neither search can find a mechanism that wasn't among its routes.", "In our DFT code, a finer k-mesh moved barriers and reaction energies by under 0.01 eV on average (under 1%), and by 0.17 eV at most.", "Energies are electronic ones, extrapolated to no smearing, with no zero-point, thermal or entropy terms and no spin–orbit coupling. They hold for this slab and coverage, and the slab's size wasn't varied for this case."], "reacting_bonds": {"site_and_mechanism": "with the molecule's Al brought to an O atom bonded to four Cu, and its C to a Cu atom bonded to three Cu and one O", "bonds_to_form": ["Al97–O76", "C98–Cu77"], "bonds_to_break": ["Al97–C98"]}, "outcome": "One saddle was found on the path.", "values": [{"quantity": "barrier, for a part of the step", "definition": "The energy of the saddle less that of the adsorbed complex. The path itself starts 0.16 eV above the latter, and no barrier between those two was calculated.", "eV": {"r²SCAN+rVV10": 0.29, "HSE06-D3(BJ)": 0.25, "rev-vdW-DF2": 0.28, "RPBE": 0.41}, "agreement": "The slab's 3 methods with dispersion span 0.04 eV, or 14% of r²SCAN+rVV10's value.", "zero_point_term_to_add_eV": {"r²SCAN+rVV10": -0.03}}, {"quantity": "saddle's energy from the gas, for a part of the step", "definition": "The energy of the saddle less that of the reactants apart. It's negative where the saddle lies below the gas's level.", "eV": {"r²SCAN+rVV10": -2.15, "HSE06-D3(BJ)": -2.43, "rev-vdW-DF2": -1.84, "RPBE": -0.62}, "agreement": "The slab's 3 methods with dispersion agree on the sign, and span 0.59 eV, or 27% of r²SCAN+rVV10's value. RPBE, without dispersion, has the same sign as r²SCAN+rVV10."}, {"quantity": "reverse barrier, for a part of the step", "definition": "The energy of the saddle less that of the path's end.", "eV": {"r²SCAN+rVV10": 0.89, "HSE06-D3(BJ)": 0.66, "rev-vdW-DF2": 0.72, "RPBE": 0.3}, "agreement": "The slab's 3 methods with dispersion span 0.23 eV, or 26% of r²SCAN+rVV10's value.", "zero_point_term_to_add_eV": {"r²SCAN+rVV10": -0.01}}, {"quantity": "adsorption energy", "definition": "The energy of the adsorbed complex less that of the reactants apart. It's negative where the gas binds. The value includes a change of the surface's own, in which Cu78–Cu82 parted. Only places near the reacting sites were searched.", "eV": {"r²SCAN+rVV10": -2.44, "HSE06-D3(BJ)": -2.68, "rev-vdW-DF2": -2.12, "RPBE": -1.03}, "agreement": "The slab's 3 methods with dispersion agree on the sign, and span 0.56 eV, or 23% of r²SCAN+rVV10's value. RPBE, without dispersion, has the same sign as r²SCAN+rVV10."}, {"quantity": "reaction energy", "definition": "The energy of the path's end less that of the reactants apart. It's negative where the step releases energy. The product is the minimum in which this path ends, and may not be the lowest.", "eV": {"r²SCAN+rVV10": -3.04, "HSE06-D3(BJ)": -3.09, "rev-vdW-DF2": -2.56, "RPBE": -0.92}, "agreement": "The slab's 3 methods with dispersion agree on the sign, and span 0.53 eV, or 17% of r²SCAN+rVV10's value. RPBE, without dispersion, has the same sign as r²SCAN+rVV10."}], "notes": ["This or another case's search met a form of the surface 0.11 eV below the one that it began from, and energies count from the lower. A state that doesn't share that form may be too high by about as much.", "Where two minima follow each other on the path, the saddle between them wasn't located. They can differ in conformation or in bonding.", "A separate search over sites and conformers found no product of this equation alone that lies more than 0.05 eV below this path's.", "No rate is given, since the barrier or the vibrations that were calculated don't support one.", "HSE06-D3(BJ)'s exact exchange is on VASP's coarser grid (PRECFOCK = Fast). "], "states": {"about": "All of these are r²SCAN+rVV10's, unless a key names another method. An atom's number is its place in the cell, and a bonded neighbour is any atom within about 1.3 times the sum of the covalent radii, which at a saddle can be a mere contact. Energies count from the surface before the step, with any arriving gas far away. An imaginary wavenumber is from DFT's curvature along a direction that the optimiser's model gave, so its size is roughly a lower limit. Stiff vibrations are the harmonic ones above 1300 cm⁻¹, of the atoms around the reacting bonds alone. A slab's gap and edges are those of the whole thin slab at its k-points, surface states and underside included, so they aren't the material's own. Where a molecule has no bound empty level, its LUMO is a state of its box. The dipole is the whole cell's, and is positive where its positive end is on top. Bader's charges are from VASP's smooth valence density, in basins that critic2 found, and in tests lay up to 0.23 e from those of our DFT code (about 6% of Si's, and 10% of H's). ", "in_order": [{"state": "the surface before the step", "is": "a minimum", "bonded_neighbours_Å": {"O76": "Cu84 1.85, Cu92 1.85, Cu86 1.85, Cu56 1.86", "Cu77": "O69 1.90, Cu86 2.41, Cu84 2.43, Cu58 2.48, Cu89 2.53"}, "bader_charges_e": {"O76": -1.1, "Cu77": 0.33}, "gap_eV": {"r²SCAN+rVV10": 0.86, "HSE06-D3(BJ)": 2.02}, "band_edges_from_the_vacuum_eV": {"r²SCAN+rVV10": {"highest_filled": -5.06, "lowest_empty": -4.2}, "HSE06-D3(BJ)": {"highest_filled": -5.68, "lowest_empty": -3.65}}, "dipole_e_Å": 0.13}, {"state": "the arriving gas", "is": "a molecule of AlC₃H₉", "lengths_Å": {"Al97–C98": 1.95}, "stiff_vibrations_per_cm": [1435, 1441, 3001, 3068, 3096], "bonded_neighbours_Å": {"Al97": "C102 1.95, C98 1.95, C106 1.95", "C98": "H101 1.09, H100 1.10, H99 1.10, Al97 1.95"}, "bader_charges_e": {"Al97": 2.25, "C98": -0.64}, "homo_lumo_gap_eV": {"r²SCAN+rVV10": 5.73, "HSE06-D3(BJ)": 6.39}}, {"state": "the adsorbed complex", "is": "a minimum off the path, the lowest that was found with the gas whole, which may lie at another site", "energy_eV": -2.44, "lengths_Å": {"Al97–C98": 1.96, "Al97–O93": 1.87, "C106–Cu78": 1.94}, "stiff_vibrations_per_cm": [1431, 1434, 2988, 3057, 3070], "bonded_neighbours_Å": {"Cu78": "O70 1.89, C106 1.94, Cu85 2.67, Cu90 2.82", "O93": "Cu81 1.84, Cu90 1.86, Cu85 1.88, Al97 1.87", "Al97": "O93 1.87, C98 1.96, C102 1.97, C106 2.26", "C98": "H101 1.10, H100 1.10, H99 1.10, Al97 1.96", "C106": "H109 1.09, H108 1.10, H107 1.10, Cu78 1.94, Al97 2.26"}, "bader_charges_e": {"Cu78": 0.4, "O93": -1.29, "Al97": 2.32, "C98": -0.67, "C106": -0.55, "sum over the atoms from the gas": 0.32}, "gap_eV": {"r²SCAN+rVV10": 0.91, "HSE06-D3(BJ)": 2.08}, "dipole_e_Å": 0.09, "other_bonds_since_the_reactants": "Cu78–C106 and O93–Al97 formed, and Cu78–Cu82 parted"}, {"state": "the path's start", "is": "a minimum", "energy_eV": -2.28, "lengths_Å": {"Al97–O76": 3.75, "C98–Cu77": 2.05, "Al97–C98": 2.11}, "other_bonds_since_the_reactants": "Cu58–Cu86, Cu77–H100, Cu78–Cu86, Cu78–C102, Cu78–H105 and O94–Al97 formed, and Cu57–Cu78, Cu78–Cu82, Cu78–Cu85 and Cu78–Cu90 parted"}, {"state": "the saddle", "is": "a saddle", "energy_eV": -2.15, "lengths_Å": {"Al97–O76": 3.81, "C98–Cu77": 1.94, "Al97–C98": 2.43}, "angles_deg": {"C98–Al97–O76": 65, "Al97–C98–Cu77": 103}, "stiff_vibrations_per_cm": [1402, 1483, 2798, 2991, 3063], "bonded_neighbours_Å": {"O76": "Cu56 1.84, Cu92 1.84, Cu84 1.84, Cu86 1.92", "Cu77": "O69 1.89, C98 1.94, Cu86 2.52, Cu89 2.70, Cu84 2.79, Cu58 2.81", "Al97": "O94 1.76, C106 1.94, C102 2.04, C98 2.43, H99 2.02", "C98": "H101 1.10, H100 1.10, H99 1.12, Cu77 1.94, Al97 2.43"}, "bader_charges_e": {"O76": -1.1, "Cu77": 0.42, "Al97": 2.34, "C98": -0.38, "sum over the atoms from the gas": 0.49}, "gap_eV": {"r²SCAN+rVV10": 0.92, "HSE06-D3(BJ)": 2.08}, "dipole_e_Å": 0.47, "other_bonds_since_the_reactants": "Cu58–Cu86, Cu78–Cu86, Cu78–C102, Cu78–H105, O94–Al97 and Al97–H99 formed, and Cu57–Cu78, Cu78–Cu82, Cu78–Cu85 and Cu78–Cu90 parted"}, {"state": "intermediate 1", "is": "a minimum", "energy_eV": -2.23, "lengths_Å": {"Al97–O76": 3.95, "C98–Cu77": 1.92, "Al97–C98": 2.71}, "other_bonds_since_the_reactants": "Cu58–Cu86, Cu78–C102, Cu78–H105 and O94–Al97 formed, and Cu57–Cu78, Cu78–Cu82, Cu78–Cu85 and Cu78–Cu90 parted"}, {"state": "the path's end", "is": "a minimum", "energy_eV": -3.04, "lengths_Å": {"Al97–O76": 1.87, "C98–Cu77": 1.9, "Al97–C98": 4.44}, "stiff_vibrations_per_cm": [1424, 1425, 2976, 3062, 3071], "bonded_neighbours_Å": {"O76": "Al97 1.87, Cu92 1.90, Cu84 1.91, Cu56 1.93", "Cu77": "C98 1.90, O69 1.93, Cu86 2.39, Cu85 2.62, Cu81 2.67, Cu91 2.77", "Al97": "O94 1.78, O76 1.87, C106 1.95, C102 2.22", "C98": "H100 1.10, H101 1.10, H99 1.10, Cu77 1.90"}, "bader_charges_e": {"O76": -1.3, "Cu77": 0.33, "Al97": 2.36, "C98": -0.23, "sum over the atoms from the gas": 0.87}, "gap_eV": {"r²SCAN+rVV10": 0.76, "HSE06-D3(BJ)": 1.74}, "dipole_e_Å": 0.15, "other_bonds_since_the_reactants": "O69–Cu86, Cu77–Cu81, Cu77–Cu85, Cu78–C102 and O94–Al97 formed, and Cu57–Cu78, Cu58–Cu77, O76–Cu86, Cu77–Cu84 and Cu78–Cu90 parted"}]}, "structures": {"about": "Positions in Å of the reacting groups and the atoms that hold them, with the vacuum along +z. The slab is periodic in its plane, so two bonded atoms may be printed a cell apart. The minima and saddles are r²SCAN+rVV10's.", "the path's start": "Cu56 5.53 7.11 11.62; Cu58 7.21 9.85 11.48; O69 5.84 10.75 12.37; O76 5.46 7.01 13.45; Cu77 6.17 10.06 14.11; Cu78 8.39 5.88 14.10; Cu81 7.47 13.30 13.99; Cu84 4.11 8.22 13.78; Cu85 4.65 13.56 13.91; Cu86 7.14 7.91 13.26; Cu89 8.82 10.42 13.63; Cu91 2.95 11.00 13.98; Cu92 5.53 5.22 13.87; O94 8.75 8.64 14.10; Al97 8.09 8.36 15.75; C98 6.30 9.43 16.06; H99 5.88 8.56 16.58; H100 5.33 9.89 15.74; H101 6.68 10.13 16.81; C102 7.86 6.31 16.05; H103 6.83 6.25 16.40; H104 8.53 6.29 16.93; H105 7.99 5.24 15.70; C106 9.27 9.02 17.16; H107 10.26 8.54 17.12; H108 9.45 10.10 17.06; H109 8.87 8.86 18.16", "the saddle": "Cu56 5.57 7.11 11.63; Cu58 7.22 9.84 11.48; O69 5.83 10.77 12.30; O76 5.49 7.01 13.46; Cu77 6.14 10.13 14.05; Cu78 8.38 5.80 14.10; Cu81 7.46 13.24 14.00; Cu84 4.13 8.21 13.79; Cu85 4.64 13.52 13.91; Cu86 7.16 7.95 13.31; Cu89 8.80 10.36 13.66; Cu91 2.96 10.97 14.00; Cu92 5.53 5.21 13.85; O94 8.81 8.57 14.20; Al97 8.27 8.12 15.81; C98 6.27 9.50 15.88; H99 6.30 8.41 16.15; H100 5.23 9.67 16.19; H101 6.89 10.06 16.58; C102 7.97 6.13 16.10; H103 6.96 6.12 16.55; H104 8.70 5.99 16.91; H105 7.96 5.09 15.64; C106 9.21 8.91 17.32; H107 10.19 8.44 17.44; H108 9.37 9.98 17.18; H109 8.67 8.78 18.26", "the path's end": "Cu56 5.85 7.01 11.70; Cu58 7.26 10.03 11.23; O69 5.75 10.81 12.05; O76 5.84 6.80 13.62; Cu77 5.72 11.14 13.95; Cu78 8.62 5.42 13.93; Cu81 7.39 13.22 13.84; Cu84 4.26 7.88 13.73; Cu85 4.62 13.51 13.76; Cu86 6.35 8.99 13.15; Cu89 8.42 10.19 13.84; Cu91 2.98 10.70 13.87; Cu92 5.64 4.92 13.78; O94 8.08 8.39 14.20; Al97 7.11 7.11 14.96; C98 5.72 11.23 15.85; H99 4.79 10.80 16.24; H100 5.80 12.26 16.20; H101 6.55 10.65 16.27; C102 8.44 5.56 15.85; H103 7.63 5.05 16.38; H104 8.79 6.41 16.46; H105 9.30 4.87 15.85; C106 6.07 7.53 16.56; H107 5.48 6.66 16.87; H108 6.71 7.81 17.41; H109 5.38 8.35 16.39"}, "run_times": ["search for the step's paths with the learned potential PET-MAD and D3(BJ) (109 atoms): 3,545 s on 16 vCPUs (Intel Xeon).", "first guesses at the step's saddles with the learned potential PET-MAD and D3(BJ) (109 atoms): 654 s on 16 vCPUs (AMD EPYC).", "searches for saddles and their ends with a learned potential, and not DFT, 3 runs (109 atoms): 42 to 305 s each on one shared H100.", "turning groups about their bonds, with no energies: 3 s on 4 vCPUs (AMD EPYC).", "relaxations with a learned potential, and not DFT, 2 runs (109 atoms): 37 to 67 s each on one shared H100.", "checks of the proposed structures with the learned potential PET-MAD and D3(BJ), 2 runs (109 atoms): 19 to 528 s each on 8 vCPUs (AMD EPYC, Intel Xeon).", "r²SCAN+rVV10 relaxation in VASP, with the learned potential PET-MAD choosing the steps (96 atoms): 1,267 s on 16 vCPUs (AMD EPYC).", "r²SCAN+rVV10 single point in VASP, after a rough start in RPBE, 14 runs (96 to 109 atoms): 1,650 to 3,357 s each on 32 vCPUs (AMD EPYC, Intel Xeon).", "r²SCAN+rVV10 relaxation of a molecule in VASP, with the learned potential PET-MAD choosing the steps (13 atoms): 1,055 s on 8 vCPUs (AMD EPYC).", "r²SCAN+rVV10 single point of a molecule in VASP, after a rough start in RPBE (13 atoms): 161 s on 8 vCPUs (AMD EPYC).", "r²SCAN+rVV10 search for saddles and their ends in VASP, with the learned potential PET-MAD choosing the steps (109 atoms): 23,847 s on 32 vCPUs (AMD EPYC).", "r²SCAN+rVV10 relaxation in VASP, with the learned potential PET-MAD choosing the steps, 9 runs (96 to 109 atoms): 775 to 3,357 s each on 32 vCPUs (AMD EPYC, Intel Xeon).", "search for the lowest product with the learned potential PET-MAD and D3(BJ) (109 atoms): 307 s on 16 vCPUs (Intel Xeon).", "rev-vdW-DF2 single point of a molecule in VASP, after a rough start in RPBE (13 atoms): 67 s on 8 vCPUs (AMD EPYC).", "RPBE single point of a molecule in VASP, after a rough start in RPBE (13 atoms): 40 s on 8 vCPUs (AMD EPYC).", "HSE06-D3(BJ) single point of a molecule in VASP, after a rough start in RPBE (13 atoms): 89 s on 8 vCPUs (AMD EPYC).", "rev-vdW-DF2 single point in VASP, after a rough start in RPBE, 4 runs (96 to 109 atoms): 821 to 1,257 s each on 16 vCPUs (AMD EPYC, Intel Xeon).", "RPBE single point in VASP, after a rough start in RPBE, 4 runs (96 to 109 atoms): 729 to 1,062 s each on 16 vCPUs (AMD EPYC, Intel Xeon).", "HSE06-D3(BJ) single point in VASP, after a rough start in RPBE, 4 runs (96 to 109 atoms): 2,654 to 13,588 s each on 32 vCPUs (AMD EPYC, Intel Xeon).", "r²SCAN+rVV10 force constants by finite differences in VASP, 4 runs (96 to 109 atoms): 4,486 to 11,002 s each on 32 vCPUs (AMD EPYC).", "r²SCAN+rVV10 force constants by finite differences in VASP (13 atoms): 1,793 s on 8 vCPUs (Intel Xeon)."]}